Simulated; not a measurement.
{"formula": "C11H13N2O5PZn", "space_group": "P2_1", "property": "electric field gradients and quadrupole couplings", "method": {"name": "r²SCAN+rVV10", "program": "dft", "known_error": "In our tests on 74 crystals, 83 quadrupole couplings of various elements lay typically 10% from the measured ones, and within 25% four times in five, though small ones can be far off."}, "notes": ["The gradients are for atoms at rest. Vzz is the tensor's principal value of largest size. A coupling is the size of eQVzz/h, for the isotope's tabulated quadrupole moment Q (Stone, IAEA, INDC(NDS)-0833, 2021). A site's number counts its element's sites in the structure's order.", "Our tests had no ²H, and no ¹⁴N in a molecule. Where water or a CH₃, NH₃ or NH₄ group turns, a measured coupling is an average, and can be far smaller.", "The remaining notes are on the crystal's structure and ground state.", "The gap in r²SCAN+rVV10 is typically 20 to 30% too narrow, by our tests."], "caution": "Some of these results are doubtful; see the notes after them.", "structure": {"cell": {"a": 9.142, "b": 5.114, "c": 13.678, "beta": 99.61}, "sites": [["N", "2a", 0.0461, 0, 0.396], ["N", "2a", 0.2171, 0.5588, 0.0679], ["H", "2a", 0.0249, 0.3552, 0.5931], ["H", "2a", 0.0321, 0.5714, 0.7578], ["H", "2a", 0.1128, 0.2406, 0.1226], ["H", "2a", 0.1447, 0.8862, 0.6014], ["H", "2a", 0.1734, 0.4991, -0.0033], ["H", "2a", 0.1846, 0.7053, 0.2635], ["H", "2a", 0.22, 0.7595, 0.0696], ["H", "2a", 0.32, 0.4749, 0.2476], ["H", "2a", 0.3252, 0.4949, 0.0853], ["H", "2a", 0.3424, 0.1543, 0.6993], ["H", "2a", 0.3835, 0.625, 0.4452], ["H", "2a", 0.4572, 0.524, 0.6217], ["H", "2a", 0.4613, 0.0004, 0.221], ["Zn", "2a", 0.3309, 0.0889, 0.9096], ["C", "2a", 0.0264, 0.0819, 0.886], ["C", "2a", 0.0458, 0.127, 0.3072], ["C", "2a", 0.1248, 0.4497, 0.1376], ["C", "2a", 0.1511, 0.11, 0.4674], ["C", "2a", 0.1512, 0.3213, 0.3193], ["C", "2a", 0.1943, 0.0477, 0.5674], ["C", "2a", 0.2, 0.4994, 0.2445], ["C", "2a", 0.2189, 0.3159, 0.4215], ["C", "2a", 0.3054, 0.1997, 0.6217], ["C", "2a", 0.3303, 0.4653, 0.478], ["C", "2a", 0.3716, 0.407, 0.5776], ["P", "2a", 0.504, 0.5927, 0.869], ["O", "2a", 0.032, 0.3074, 0.9201], ["O", "2a", 0.1353, 0.9476, 0.8666], ["O", "2a", 0.3575, 0.0345, 0.0543], ["O", "2a", 0.3646, 0.4557, 0.8892], ["O", "2a", 0.4813, 0.8889, 0.8571]], "relaxed_in": "r²SCAN+rVV10", "starting_structure": "a measured one from the Crystallography Open Database"}, "values": {"sites": {"N1": {"Vzz_1e21_V_per_m2": -6.58, "asymmetry": 0.18, "Vzz_axis": "at 89° to the line to its nearest atom, an H", "isotope": "14N", "quadrupole_coupling_size_MHz": 3.25, "highest_NQR_line_MHz": 2.58}, "N2": {"Vzz_1e21_V_per_m2": 2.31, "asymmetry": 0.23, "Vzz_axis": "towards a neighbouring C", "isotope": "14N", "quadrupole_coupling_size_MHz": 1.14, "highest_NQR_line_MHz": 0.921}, "H1": {"Vzz_1e21_V_per_m2": 3.49, "asymmetry": 0.16, "isotope": "2H", "quadrupole_coupling_size_MHz": 0.241, "highest_NQR_line_MHz": 0.191}, "H2": {"Vzz_1e21_V_per_m2": 2.86, "asymmetry": 0.1, "isotope": "2H", "quadrupole_coupling_size_MHz": 0.197, "highest_NQR_line_MHz": 0.153}, "H3": {"Vzz_1e21_V_per_m2": 2.61, "asymmetry": 0.06, "isotope": "2H", "quadrupole_coupling_size_MHz": 0.18, "highest_NQR_line_MHz": 0.138}, "H4": {"Vzz_1e21_V_per_m2": 2.87, "asymmetry": 0.07, "isotope": "2H", "quadrupole_coupling_size_MHz": 0.198, "highest_NQR_line_MHz": 0.152}, "H5": {"Vzz_1e21_V_per_m2": 2.62, "asymmetry": 0.02, "isotope": "2H", "quadrupole_coupling_size_MHz": 0.181, "highest_NQR_line_MHz": 0.137}, "H6": {"Vzz_1e21_V_per_m2": 2.61, "asymmetry": 0.03, "isotope": "2H", "quadrupole_coupling_size_MHz": 0.18, "highest_NQR_line_MHz": 0.137}, "H7": {"Vzz_1e21_V_per_m2": 2.96, "asymmetry": 0.06, "isotope": "2H", "quadrupole_coupling_size_MHz": 0.205, "highest_NQR_line_MHz": 0.156}, "H8": {"Vzz_1e21_V_per_m2": 2.61, "asymmetry": 0.05, "isotope": "2H", "quadrupole_coupling_size_MHz": 0.18, "highest_NQR_line_MHz": 0.137}, "H9": {"Vzz_1e21_V_per_m2": 2.77, "asymmetry": 0.04, "isotope": "2H", "quadrupole_coupling_size_MHz": 0.191, "highest_NQR_line_MHz": 0.146}, "H10": {"Vzz_1e21_V_per_m2": 2.91, "asymmetry": 0.08, "isotope": "2H", "quadrupole_coupling_size_MHz": 0.201, "highest_NQR_line_MHz": 0.155}, "H11": {"Vzz_1e21_V_per_m2": 2.87, "asymmetry": 0.07, "isotope": "2H", "quadrupole_coupling_size_MHz": 0.198, "highest_NQR_line_MHz": 0.152}, "H12": {"Vzz_1e21_V_per_m2": 2.92, "asymmetry": 0.07, "isotope": "2H", "quadrupole_coupling_size_MHz": 0.202, "highest_NQR_line_MHz": 0.155}, "H13": {"Vzz_1e21_V_per_m2": 1.7, "asymmetry": 0.01, "isotope": "2H", "quadrupole_coupling_size_MHz": 0.117, "highest_NQR_line_MHz": 0.088}, "Zn": {"Vzz_1e21_V_per_m2": -2.8, "asymmetry": 0.67, "isotope": "67Zn", "quadrupole_coupling_size_MHz": 8.25, "highest_NQR_line_MHz": 2.3}, "C1": {"Vzz_1e21_V_per_m2": 3.81, "asymmetry": 0.36}, "C2": {"Vzz_1e21_V_per_m2": -2.53, "asymmetry": 0.1}, "C3": {"Vzz_1e21_V_per_m2": 3.45, "asymmetry": 0.25}, "C4": {"Vzz_1e21_V_per_m2": -2.56, "asymmetry": 0.09}, "C5": {"Vzz_1e21_V_per_m2": -0.82, "asymmetry": 0.91}, "C6": {"Vzz_1e21_V_per_m2": 2.17, "asymmetry": 0.3}, "C7": {"Vzz_1e21_V_per_m2": 1.08, "asymmetry": 0.62}, "C8": {"Vzz_1e21_V_per_m2": 2.0, "asymmetry": 0.34}, "C9": {"Vzz_1e21_V_per_m2": 2.52, "asymmetry": 0.11}, "C10": {"Vzz_1e21_V_per_m2": 2.77, "asymmetry": 0.14}, "C11": {"Vzz_1e21_V_per_m2": 2.38, "asymmetry": 0.2}, "P": {"Vzz_1e21_V_per_m2": -1.28, "asymmetry": 0.87}, "O1": {"Vzz_1e21_V_per_m2": -12.7, "asymmetry": 0.41, "isotope": "17O", "quadrupole_coupling_size_MHz": 7.87, "highest_NQR_line_MHz": 2.29}, "O2": {"Vzz_1e21_V_per_m2": 10.5, "asymmetry": 0.9, "isotope": "17O", "quadrupole_coupling_size_MHz": 6.52, "highest_NQR_line_MHz": 1.75}, "O3": {"Vzz_1e21_V_per_m2": 8.21, "asymmetry": 0.53, "isotope": "17O", "quadrupole_coupling_size_MHz": 5.08, "highest_NQR_line_MHz": 1.45}, "O4": {"Vzz_1e21_V_per_m2": 8.59, "asymmetry": 0.34, "isotope": "17O", "quadrupole_coupling_size_MHz": 5.32, "highest_NQR_line_MHz": 1.56}, "O5": {"Vzz_1e21_V_per_m2": 8.39, "asymmetry": 0.41, "isotope": "17O", "quadrupole_coupling_size_MHz": 5.19, "highest_NQR_line_MHz": 1.51}}}, "ground_state": {"method": "r²SCAN+rVV10", "program": "dft", "energy_above_hull_meV_per_atom": 164, "magnetic_order": "none"}, "notes_on_the_results": {"notes": ["By Löwdin's projections, N1's p orbital along the axis of Vzz holds 1.57 electrons, and the two across it 1.23 each on average; N2's p orbital along the axis of Vzz holds 1.26 electrons, and the two across it 1.41 each on average. These counts move charge from anions to cations, so they compare only between sites with like neighbours, and to about 0.03 electron. In our tests such counts followed large changes of a gradient, but not always those of about 10%.", "Where the asymmetry is near 1, Vzz's sign and axis say little."]}, "run_times": {"this_property": ["r²SCAN+rVV10 single point with electric field gradients (66 atoms, 72 k-points): 43 s on 16 vCPUs (AMD EPYC).", "r²SCAN+rVV10 single point (66 atoms, 72 k-points): 80 s on 16 vCPUs (AMD EPYC).", "Together these used 33 vCPU-minutes."]}}